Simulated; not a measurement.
{"formula": "SiO2", "space_group": "Cc", "property": "Seebeck coefficient against doping and temperature", "of": {"carriers": "holes"}, "method": {"name": "Boltzmann equation at a constant relaxation time, on r²SCAN's bands with spin–orbit coupling", "program": "The DFT code and BoltzTraP2 26.3.1", "known_error": "In our only tests with gaps over 1 eV in r²SCAN, on three oxides and TiCoSb, whose gaps reach 2.2 eV, it fell short of all 14 measured coefficients, typically by a third. Our checks add no k-points between the lines that a note describes, so a value can occasionally be off by several times what they show, above all where many bands cross near an edge, as in a supercell."}, "notes": ["Each mass is that of one parabolic band with as many holes and the same conductivity or Seebeck coefficient.", "The values without an axis are for grains of all orientations side by side. In so low a symmetry the axes are the conductivity's principal ones, which are found anew at each doping and temperature.", "While one sign of carrier conducts, the coefficient depends on how the relaxation time changes with energy, and not on its length. The second set of values has scattering in proportion to the density of states, which in doped crystals missed measurements by more, nearly always falling short, and sometimes had the wrong sign.", "Doping only moves the Fermi level in the static crystal's bands, which is crude at 10²¹ per cm³. Phonon drag and polarons are left out, and whether the crystal can be so doped or so heated isn't calculated.", "The remaining notes are on the crystal's structure and ground state.", "The gap in r²SCAN is typically 20 to 30% too narrow, by our tests."], "caution": "Some of these results are doubtful; see the notes after them.", "values": {"net_doping_per_cm3": [1e+18, 1e+19, 1e+20, 1e+21], "seebeck_coefficient_microvolt_per_K": {"300 K": [736, 538, 342, 154], "600 K": [802, 603, 405, 208], "900 K": [830, 631, 433, 234]}, "seebeck_coefficient_with_scattering_by_density_of_states_microvolt_per_K": {"300 K": [676, 478, 285, 125], "600 K": [772, 574, 376, 186], "900 K": [812, 614, 416, 220]}, "seebeck_coefficient_by_axis_microvolt_per_K": {"best conducting": {"300 K": [739, 541, 344, 156], "600 K": [800, 602, 404, 205], "900 K": [822, 624, 425, 225]}, "second": {"300 K": [722, 524, 328, 140], "600 K": [796, 598, 400, 206], "900 K": [841, 643, 445, 249]}, "third": {"300 K": [742, 544, 348, 162], "600 K": [829, 630, 433, 239], "900 K": [878, 679, 481, 285]}}, "conductivity_over_relaxation_time_1e18_per_ohm_m_s": {"300 K": [0.0087, 0.087, 0.86, 8.2], "600 K": [0.0074, 0.074, 0.74, 7.1], "900 K": [0.0063, 0.063, 0.63, 6.1]}, "conductivity_over_relaxation_time_by_axis_1e18_per_ohm_m_s": {"best conducting": {"300 K": [0.02, 0.2, 2.0, 19], "600 K": [0.017, 0.17, 1.7, 17], "900 K": [0.015, 0.15, 1.4, 14]}, "second": {"300 K": [0.0043, 0.043, 0.42, 3.8], "600 K": [0.0033, 0.033, 0.33, 3.1], "900 K": [0.0029, 0.029, 0.29, 2.8]}, "third": {"300 K": [0.0016, 0.016, 0.16, 1.5], "600 K": [0.0015, 0.015, 0.15, 1.5], "900 K": [0.0015, 0.015, 0.15, 1.5]}}, "fermi_level_below_the_valence_band_top_eV": {"300 K": [-0.15, -0.09, -0.03, 0.04], "600 K": [-0.37, -0.25, -0.13, 0.01], "900 K": [-0.6, -0.42, -0.24, -0.05]}, "conductivity_mass_in_electron_masses": {"300 K": [3.2, 3.2, 3.3, 3.4], "600 K": [3.8, 3.8, 3.8, 4.0], "900 K": [4.5, 4.5, 4.5, 4.7]}, "seebeck_mass_in_electron_masses": {"300 K": [6.6, 6.6, 6.6, 6.3], "600 K": [5.4, 5.4, 5.4, 5.1], "900 K": [4.5, 4.5, 4.5, 4.3]}, "highest_power_factor_over_relaxation_time_1e10_W_per_m_K2_s": {"300 K": 19, "600 K": 31, "900 K": 33}, "doping_at_that_power_factor_per_cm3": {"300 K": 9e+20, "600 K": 1e+21, "900 K": 1e+21}, "seebeck_coefficient_at_that_power_factor_microvolt_per_K": {"300 K": 166, "600 K": 208, "900 K": 234}, "gap_of_these_bands_eV": 6.34}, "structure": {"cell": {"a": 5.053, "b": 8.613, "c": 8.282, "beta": 91.94}, "sites": [["Si", "4a", 0, 0.1262, 0], ["Si", "4a", 0.0026, 0.2096, 0.6257], ["O", "4a", 0.2995, 0.1562, 0.0661], ["O", "4a", 0.301, 0.2705, 0.6041], ["O", "4a", 0.4402, 0.4433, 0.0183], ["O", "4a", 0.4624, 0.328, 0.313]], "relaxed_in": "r²SCAN", "starting_structure": "a calculated one from the Materials Project"}, "ground_state": {"method": "r²SCAN", "program": "dft", "energy_above_hull_meV_per_atom": 8, "magnetic_order": "none"}, "notes_on_the_results": {"notes": ["The bands have a gap of 6.34 eV, against a gap of 6.35 eV without spin–orbit coupling.", "Within 0.3 eV of their top, the valence bands have maxima at Γ (one valley) and at Γ (one valley, 0.08 eV lower).", "The sums count the calculated bands' states within 1.2 eV of the band edges, with BoltzTraP2's limit on the Fermi function's argument (fd._FD_XMAX) set to 60. For the second set, our script finds the mean squared velocity at each energy in bins of 0.005 meV, on up to eight randomly shifted k-meshes.", "BoltzTraP2 interpolated the bands from 1,121 k-points that symmetry leaves distinct, and misses further points near the edges by about 1 meV. The crystal's lattice planes lie up to 8.3 Å apart, so each k-point near a band edge was put on a line of 16 across the zone, at right angles to those planes. As a check, the sums were repeated with lines of half as many, and with a Fourier series that is smoother from one line to the next, each time with other random shifts. That changes the given tables of Seebeck coefficients and conductivities by 1% or less, with a coefficient's size taken as at least 86 μV/K and at most 500.", "The highest power factor is sought among the dopings of 10¹⁷ to 10²¹ per cm³ that give the coefficient the carriers' own sign, and leave the Fermi level within 0.5 eV of the gap. At 600 and 900 K it is still rising at one of those limits.", "The remaining notes are on the crystal's structure and ground state.", "The crystal lies 8 meV per atom above another structure of this formula, a measured one (COD 9005017) in space group P3_221."]}, "run_times": {"this_property": ["r²SCAN+SOC single point with band energies, 7 runs (12 atoms, 48 k-points): from 14 s (bands at 25 k-points) to 2.2 min (bands at 205 k-points) on 16 vCPUs, summing to 7.1 min.", "BoltzTraP2, band interpolation and Boltzmann transport, 3 runs (12 atoms, 16 bands): from 37 s (621 irreducible k-points) to 65 s (1,121 irreducible k-points) on 4 vCPUs (AMD EPYC), summing to 2.5 min.", "BoltzTraP2, band interpolation and search for valleys (12 atoms, 16 bands, 304 irreducible k-points): 4 s on 4 vCPUs (AMD EPYC).", "Together these used 2.1 vCPU-hours."]}}